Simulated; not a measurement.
{"formula": "RuGa3", "space_group": "P4_2/mnm", "property": "orbital make-up of the electronic states", "method": {"name": "r²SCAN, with Löwdin's projections of the states", "program": "our DFT code", "known_error": "In our tests on 61 crystals, our DFT code and VASP agreed within 0.05 eV on a centre and 1 point on a share nine times in ten, but another choice of orbitals often changes a share by 10 to 60% of itself, and typically moves a centre by 0.1 eV, or by 0.3 for an early metal's d and 0.7 for a metal's p."}, "notes": ["Our DFT code projects the states on free atoms' orbitals, made orthogonal by Löwdin's method, and our own script averages over energy, so counts and shares are approximate.", "A shell's centre is the mean energy of the middle 80% of its filled states, over all its element's atoms, and its marks are the means around their 10% and 90% points. Its count includes its share of the bonds, so a formally empty shell has one too.", "Energies are from the valence-band top, and states are counted down to −12 eV, or −17 for Ga 4s and Ga 4p. A shell may have gaps between its marks, so its centre is a mean and needn't be a level. Weight in a distant band can pull a mark far out, and the centre too.", "The shares of the highest filled and the lowest empty state are means over any states that are degenerate with them. Those within 0.3 eV can differ, since a flatter band nearby can outweigh that state.", "The rest of the states lies in shells that aren't named, such as most elements' outer s, or in no orbital, as between the atoms. Most metals' empty p shells aren't projected on, so their neighbours' counts and shares take in part of that weight.", "The remaining notes are on the crystal's structure and ground state.", "In an intermetallic compound, boride, carbide or silicide of a transition metal, the gap in r²SCAN can be too wide as well as too narrow."], "values": {"filled_shells": {"Ru 4d": {"electrons_per_atom": 7.5, "centre_eV": -2.55, "lower_mark_eV": -5.0, "upper_mark_eV": -1.0}, "Ga 4s": {"electrons_per_atom": 1.1, "centre_eV": -6.04, "lower_mark_eV": -9.1, "upper_mark_eV": -2.3}, "Ga 4p": {"electrons_per_atom": 1.8, "centre_eV": -3.44, "lower_mark_eV": -7.9, "upper_mark_eV": -0.7}}, "shares_within_0.3_eV_of_the_valence_band_top_percent": {"Ga 4p": 62, "Ru 4d": 24, "Ga 4s": 11, "the rest": 3}, "shares_within_0.3_eV_of_the_conduction_band_bottom_percent": {"Ga 4p": 51, "Ru 4d": 42, "Ga 4s": 6, "the rest": 1}, "shares_of_the_highest_filled_state_percent": {"Ga 4p": 77, "Ru 4d": 12, "Ga 4s": 7, "the rest": 3}, "shares_of_the_lowest_empty_state_percent": {"Ga 4p": 64, "Ru 4d": 30, "Ga 4s": 4, "the rest": 2}}, "structure": {"cell": {"a": 6.461, "c": 6.727}, "sites": [["Ru", "4f", 0.1598, 0.1598, 0], ["Ga", "4c", 0, 0.5, 0], ["Ga", "8j", 0.3455, 0.3455, 0.2655]], "relaxed_in": "r²SCAN", "starting_structure": "a measured one from the Crystallography Open Database"}, "ground_state": {"method": "r²SCAN", "program": "our DFT code", "energy_above_hull_meV_per_atom": 0, "magnetic_order": "none"}, "run_times": {"this_property": ["Our DFT code, r²SCAN single point with density of states (16 atoms, 5×5×5 k-mesh, 9×9×9 k-mesh for the density of states): 17 s on 16 vCPUs (AMD EPYC)."]}}